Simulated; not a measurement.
{"formula": "SrCaFe2As2F2", "space_group": "P4mm", "property": "altermagnetism and spin splitting", "method": {"name": "r²SCAN", "program": "dft", "known_error": "Its classing of a given order agreed with a second analysis for all 137 antiferromagnets in our tests, so it is as sure as the calculated order and structure."}, "notes": ["These values belong to the calculated collinear order, which may well not be the real one, and another order would have others.", "In the calculated order, spins are opposed in half of the Fe–Fe pairs at 2.81 Å and in all at 3.98 Å. The real crystal's pattern can be another.", "The remaining notes are on the crystal's structure and ground state.", "In square sheets of Fe in tetrahedra, r²SCAN gives moments that are too large, and often a gap. Real crystals with such sheets are mostly metals, with smaller moments or, as in FeSe and LiFeAs, no magnetic order.", "r²SCAN can choose the wrong magnetic order, or give one to a crystal that really has none."], "caution": "The crystal's structure or ground state is in some doubt; see the notes after the results.", "structure": {"cell": {"a": 3.978, "c": 8.791}, "sites": [["Sr", "1a", 0, 0, 0], ["Ca", "1b", 0.5, 0.5, 0.3082], ["Fe", "2c", 0.5, 0, 0.6487], ["As", "1a", 0, 0, 0.488], ["As", "1b", 0.5, 0.5, 0.811], ["F", "2c", 0.5, 0, 0.1664]], "relaxed_in": "r²SCAN", "starting_structure": "a calculated one from the Open Quantum Materials Database"}, "values": {"is_altermagnet": false, "largest_spin_moment_within_a_sphere_μB": 2.9, "best_other_order_less_best_altermagnet_meV_per_magnetic_atom": -230}, "ground_state": {"method": "r²SCAN", "program": "dft", "energy_above_hull_meV_per_atom": 4, "magnetic_order": "antiferromagnetic"}, "notes_on_the_results": {"notes": ["It isn't an altermagnet, since a translation takes one spin's atoms to the other's, which makes the two spins' bands the same at every k-point. Of the orders that were searched, the best altermagnet lies 230 meV per Fe higher. That compares the best order of each sort on the structure and k-points of the search's rougher runs, and so leaves out what each gains by relaxing.", "The remaining notes are on the crystal's structure and ground state.", "In its magnetic order, a distortion strains the crystal by up to 1.5%, which is averaged out in the structure that is given."]}}